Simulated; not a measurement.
{"formula": "Y5CTe4", "space_group": "I4", "property": "plasma frequency and Fermi velocity", "method": {"name": "r²SCAN+rVV10", "program": "The DFT code and BoltzTraP2 26.3.1", "known_error": "In our tests on 28 metals, its plasma frequencies missed the measured ones by 13% in the median and were mostly too high, most of all in the magnets Fe and FeSn, at 1.7 and 2.6 times the measured."}, "notes": ["BoltzTraP2 interpolated the bands from 352 irreducible k-points. The sums over the Fermi surface are at 300 K, without spin–orbit coupling. The plasma frequency is Drude's, unscreened. All electrons are taken to have one mean free path λ, which isn't calculated. Correlations that make electrons heavier are left out."], "structure": {"cell": {"a": 9.431, "c": 5.989}, "sites": [["Y", "2a", 0, 0, 0], ["Y", "8c", 0.0901, 0.2454, 0.4601], ["C", "2a", 0, 0, 0.4366], ["Te", "8c", 0.0868, 0.3094, 0.9612]], "relaxed_in": "r²SCAN+rVV10", "starting_structure": "a calculated one from the Alexandria database"}, "values": {"plasma_frequency_eV": 3.3, "rms_fermi_velocity_1e5_m_per_s": 4.19, "resistivity_times_mean_free_path_1e-16_ohm_m2": 20.3, "lowest_plasma_frequency_eV": 2.98, "highest_plasma_frequency_eV": 3.87, "resistivity_times_mean_free_path_along_best_axis_1e-16_ohm_m2": 17.2, "resistivity_times_mean_free_path_along_worst_axis_1e-16_ohm_m2": 22.3}, "ground_state": {"method": "r²SCAN+rVV10", "program": "dft", "energy_above_hull_meV_per_atom": 40, "magnetic_order": "none"}, "notes_on_the_results": {"notes": ["The plasma frequency is 2.98 eV in the ab plane and 3.87 along c, with a root mean square of 3.30. On their own k-mesh, these sums have 0.64 states per eV and atom at the Fermi level.", "The resistivity times λ is 22.3 × 10⁻¹⁶ Ω m² in the ab plane and 17.2 along c, with a harmonic mean of 20.3."]}, "run_times": {"this_property": ["r²SCAN+rVV10 single point with band energies, 5 runs (10 atoms, 180 k-points): from 11 s (bands at 50 k-points) to 39 s (bands at 320 k-points) on 16 vCPUs, summing to 2.3 min.", "BoltzTraP2, band interpolation and Boltzmann transport, 3 runs (10 atoms, 4 bands): from 3 s (50 irreducible k-points) to 4 s (352 irreducible k-points) on 4 vCPUs (AMD EPYC), summing to 10 s.", "Together these used 37 vCPU-minutes."]}}